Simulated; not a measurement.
{"material": "amorphous Sn₅₇Zn₂₆Ge₁₇ oxide", "family": "amorphous oxide semiconductors", "design": {"base": "Sn", "second": "Ge", "second_percent": 17, "third": "Zn", "third_percent": 26, "fourth": null, "fourth_percent": 0}, "nominal_atomic_percent": {"Ge": 6.2, "O": 63.5, "Sn": 20.8, "Zn": 9.49}, "method": "One cell of this glass, which learned potentials quenched from the melt and DFT then relaxed. One cell's values scatter about the glass's. Springs kept the hot anions from pairing. So fast a quench leaves more disorder than a real glass has, and the composition may really crystallise or unmix. VASP then calculated the cells in r²SCAN+rVV10 at one k-point, without spin. A cell counts as relaxed if no force is over 0.15 eV/Å. A learned potential proposes how the ions follow a strain or a field, and directions in which it slides are pinned. That can leave one cell's modulus a fifth too high. The moduli are Voigt's averages, an upper bound. Neighbours are counted within 1.32 times the cation's usual distance to its three nearest anions, and their means are over the cations. The mean bond length averages each kind of bond's median. The formation energy is from the elements' crystals and molecules, whose runs had their own cutoff and k-meshes, with no correction. The electrons' responses are plain r²SCAN's. ε∞ is from our DFT code, by perturbation theory on a 3×3×3 mesh, with the cells as VASP had relaxed them. The ions' part of κ is VASP's, with Born charges from a finite field at one k-point. The spectrum is VASP's, of independent electrons on a 3×3×3 mesh, with the empty bands raised by HSE06's shift. Tauc's line is fitted where α is 30,000 to 200,000 per cm, and no gap is given where it ends well below the cells' lowest transitions. The index is at 633 nm, from our DFT code's ε∞, with that spectrum's dispersion.", "check_against_measurements": {"summary": "Against measurements on dense films and bulk glasses of oxides and oxynitrides, this method's mean error, and its root-mean-square error in a change, were: density 1% low and 5% (45 cases); Young's modulus 18% low and 21% (29 cases); index 1% high and 3% (34 cases); dielectric constant κ 3% low and 37% (76 cases); Tauc gap 13% low and 23% (31 cases, and 1 with no value). Over amorphous materials of all sorts, they were 1% high and 2% for 50 bond lengths, and 1% high and 13% for 53 coordination numbers. No formation energy or thermal conductivity was compared. Those cases had ε∞ from VASP's finite field at one k-point, so the index and κ with our DFT code's ε∞ haven't been compared with measurements.", "properties": {"density": {"bar": "met", "least_change_taken_as_resolved": "12%"}, "Young's modulus": {"bar": "missed, with an error in a change of 21% (23% among films), against a bar of 11% and 64% for predicting no change", "least_change_taken_as_resolved": "26%"}, "refractive index": {"bar": "missed, with an error in a change of 4.1% among films, against a bar of 3.5% and 19% for predicting no change", "least_change_taken_as_resolved": "7%"}, "dielectric constant κ": {"bar": "missed, with an error in a change of 37% (45% among films), against a bar of 15% and 90% for predicting no change", "least_change_taken_as_resolved": "57%"}, "mean bond length": {"bar": "missed, with an error in a change of 2.7% among films, against a bar of 2% and 22% for predicting no change", "least_change_taken_as_resolved": "4%"}, "mean coordination number": {"bar": "missed, with an error in a change of 13% (15% among films), against a bar of 10% and 69% for predicting no change", "least_change_taken_as_resolved": "17%"}}}, "atoms_in_the_cell": {"Ge": 6, "O": 63, "Sn": 21, "Zn": 9}, "density_g_per_cm3": 5.975, "youngs_modulus_gpa": 113.095, "mean_coordination": 5.222, "mean_bond_length_angstrom": 2.01, "formation_energy_ev_per_atom": -1.705, "static_dielectric_constant": 13.469, "refractive_index": 2.062, "tauc_gap_ev": 2.393, "bulk_modulus_gpa": 96.778, "shear_modulus_gpa": 43.324, "electronic_dielectric_constant": 4.036, "hse06_gap_between_levels_at_gamma_ev": 1.977, "failures": [], "structure_from_the_learned_potential": {"cubic_cell_side_angstrom": 10.808, "positions_angstrom": {"Ge": [[1.475, 6.822, 1.417], [0.201, 4.728, 7.372], [2.165, 1.288, 10.767], [6.688, 1.435, 8.725], [9.061, 1.264, 5.703], [6.226, 3.415, 2.231]], "O": [[8.06, 5.224, 1.373], [2.451, 5.909, 0.282], [6.737, 7.332, 3.583], [4.065, 3.12, 8.189], [10.293, 1.423, 4.453], [2.595, 8.101, 1.95], [9.405, 7.167, 3.077], [10.337, 6.267, 7.699], [3.594, 0.669, 1.058], [9.526, 4.172, 3.241], [6.384, 10.331, 0.764], [7.652, 2.403, 1.986], [2.6, 0.361, 3.633], [5.667, 1.522, 10.199], [3.174, 3.1, 0.044], [6.004, 9.424, 9.167], [1.516, 6.882, 5.473], [8.397, 5.469, 5.727], [6.151, 10.117, 5.304], [5.22, 7.294, 1.238], [0.103, 10.515, 8.988], [0.356, 7.839, 0.41], [4.317, 1.556, 5.353], [9.735, 3.55, 7.952], [6.907, 3.188, 8.804], [4.674, 5.401, 9.367], [9.033, 8.655, 8.302], [9.458, 8.021, 5.606], [1.059, 2.281, 9.63], [9.228, 2.233, 10.773], [8.086, 9.557, 2.9], [1.227, 8.459, 8.004], [7.701, 5.754, 8.581], [6.937, 7.962, 6.501], [8.739, 10.347, 5.76], [0.556, 4.428, 5.68], [1.308, 10.525, 0.453], [9.173, 10.225, 0.394], [5.884, 4.481, 6.51], [3.75, 10.011, 6.722], [3.879, 7.057, 7.295], [7.999, 7.868, 0.478], [5.714, 4.222, 0.798], [1.001, 6.223, 3.009], [1.788, 1.462, 6.734], [3.138, 0.529, 9.321], [1.687, 4.734, 8.355], [5.617, 0.797, 7.556], [7.83, 2.439, 5.982], [4.852, 2.57, 2.992], [10.805, 4.774, 0.48], [3.396, 8.752, 10.14], [4.99, 9.416, 2.881], [3.789, 5.689, 3.442], [8.199, 0.626, 8.893], [6.536, 4.372, 3.669], [0.89, 9.496, 5.645], [10.131, 1.019, 7.096], [0.229, 9.246, 2.924], [3.448, 8.561, 4.652], [1.891, 3.404, 3.631], [3.416, 4.301, 5.799], [1.371, 2.074, 1.416]], "Sn": [[2.198, 5.17, 4.524], [7.621, 8.883, 4.813], [4.181, 5.109, 7.422], [9.595, 8.726, 1.596], [4.974, 3.472, 9.964], [2.597, 8.325, 6.508], [1.579, 4.203, 10.282], [10.337, 9.698, 7.191], [8.551, 7.008, 7.223], [4.217, 7.524, 3.056], [4.708, 10.408, 10.401], [10.057, 1.609, 9.039], [6.594, 8.651, 1.799], [2.977, 2.115, 2.566], [0.166, 7.801, 4.306], [9.329, 3.682, 1.307], [3.615, 1.307, 7.313], [4.35, 10.451, 4.623], [1.424, 9.185, 9.83], [8.095, 5.648, 3.584], [7.729, 4.113, 7.173]], "Zn": [[7.942, 9.469, 9.742], [1.956, 9.957, 2.202], [0.013, 3.226, 4.249], [7.968, 0.79, 0.972], [4.14, 6.949, 10.423], [1.237, 0.653, 5.146], [5.756, 9.433, 7.244], [5.108, 3.368, 5.038], [7.76, 6.059, 10.484]]}}, "structure_relaxed_by_dft": {"cubic_cell_side_angstrom": 10.794, "positions_angstrom": {"Ge": [[1.458, 6.786, 1.406], [0.202, 4.729, 7.36], [2.164, 1.284, 10.75], [6.683, 1.428, 8.704], [9.031, 1.258, 5.688], [6.229, 3.412, 2.228]], "O": [[8.059, 5.205, 1.379], [2.456, 5.902, 0.263], [6.72, 7.317, 3.583], [4.059, 3.117, 8.181], [10.254, 1.401, 4.421], [2.582, 8.069, 1.953], [9.401, 7.152, 3.07], [10.331, 6.274, 7.696], [3.591, 0.667, 1.064], [9.523, 4.158, 3.25], [6.368, 10.325, 0.78], [7.658, 2.395, 1.996], [2.587, 0.362, 3.629], [5.67, 1.514, 10.189], [3.182, 3.094, 0.049], [5.998, 9.411, 9.163], [1.514, 6.868, 5.474], [8.394, 5.461, 5.724], [6.138, 10.101, 5.281], [5.214, 7.283, 1.233], [0.105, 10.511, 8.975], [0.347, 7.828, 0.408], [4.326, 1.559, 5.337], [9.719, 3.552, 7.943], [6.902, 3.184, 8.792], [4.686, 5.396, 9.355], [9.019, 8.649, 8.296], [9.438, 7.999, 5.593], [1.06, 2.286, 9.612], [9.211, 2.254, 10.741], [8.079, 9.539, 2.907], [1.222, 8.441, 7.997], [7.693, 5.748, 8.58], [6.915, 7.942, 6.5], [8.71, 10.326, 5.771], [0.541, 4.427, 5.663], [1.307, 10.508, 0.455], [9.165, 10.224, 0.393], [5.877, 4.496, 6.504], [3.737, 10.0, 6.711], [3.868, 7.052, 7.299], [7.987, 7.855, 0.49], [5.722, 4.225, 0.792], [0.996, 6.2, 3.013], [1.784, 1.485, 6.708], [3.14, 0.536, 9.303], [1.699, 4.744, 8.335], [5.605, 0.783, 7.545], [7.805, 2.438, 5.982], [4.853, 2.562, 2.976], [0.031, 4.781, 0.502], [3.389, 8.744, 10.131], [4.966, 9.409, 2.87], [3.781, 5.666, 3.424], [8.199, 0.622, 8.874], [6.532, 4.367, 3.674], [0.881, 9.483, 5.638], [10.12, 1.029, 7.071], [0.233, 9.234, 2.923], [3.435, 8.541, 4.645], [1.889, 3.397, 3.62], [3.412, 4.301, 5.79], [1.358, 2.075, 1.414]], "Sn": [[2.191, 5.161, 4.515], [7.605, 8.862, 4.814], [4.17, 5.104, 7.417], [9.579, 8.727, 1.599], [4.981, 3.466, 9.949], [2.59, 8.314, 6.503], [1.594, 4.199, 10.258], [10.318, 9.693, 7.183], [8.539, 7.003, 7.223], [4.211, 7.505, 3.05], [4.699, 10.395, 10.392], [10.047, 1.617, 9.014], [6.581, 8.643, 1.804], [2.975, 2.11, 2.561], [0.167, 7.793, 4.305], [9.347, 3.678, 1.315], [3.605, 1.316, 7.292], [4.336, 10.438, 4.613], [1.413, 9.166, 9.822], [8.094, 5.641, 3.586], [7.717, 4.116, 7.167]], "Zn": [[7.934, 9.45, 9.739], [1.968, 9.935, 2.199], [0.023, 3.199, 4.254], [7.946, 0.805, 0.954], [4.146, 6.945, 10.399], [1.22, 0.657, 5.132], [5.744, 9.42, 7.238], [5.117, 3.373, 5.021], [7.727, 6.043, 10.483]]}}, "run_times": ["r²SCAN response to a field in our DFT code, 4 runs (99 to 101 atoms): 27 to 38 s each on one H100."]}